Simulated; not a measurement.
{"formula": "PdPtAl3", "space_group": "P3m1", "property": "plasma frequency and Fermi velocity", "method": {"name": "r²SCAN", "program": "The DFT code and BoltzTraP2 26.3.1", "known_error": "In our tests on 28 metals, its plasma frequencies missed the measured ones by 13% in the median and were mostly too high, most of all in the magnets Fe and FeSn, at 1.7 and 2.6 times the measured."}, "notes": ["BoltzTraP2 interpolated the bands from 306 irreducible k-points. The sums over the Fermi surface are at 300 K, without spin–orbit coupling. The plasma frequency is Drude's, unscreened. All electrons are taken to have one mean free path λ, which isn't calculated. Correlations that make electrons heavier are left out."], "values": {"plasma_frequency_eV": 5.58, "rms_fermi_velocity_1e5_m_per_s": 10.5, "resistivity_times_mean_free_path_1e-16_ohm_m2": 16.8, "lowest_plasma_frequency_eV": 4.47, "highest_plasma_frequency_eV": 6.06, "resistivity_times_mean_free_path_along_best_axis_1e-16_ohm_m2": 14.2, "resistivity_times_mean_free_path_along_worst_axis_1e-16_ohm_m2": 26.3}, "structure": {"cell": {"a": 4.216, "c": 5.172}, "sites": [["Pd", "1a", 0, 0, 0], ["Pt", "1b", "1/3", "2/3", 0.3224], ["Al", "1a", 0, 0, 0.5152], ["Al", "1b", "1/3", "2/3", 0.808], ["Al", "1c", "2/3", "1/3", 0.1738]], "relaxed_in": "r²SCAN", "starting_structure": "a calculated one from the Open Quantum Materials Database"}, "ground_state": {"method": "r²SCAN", "program": "dft", "energy_above_hull_meV_per_atom": 1, "magnetic_order": "none"}, "notes_on_the_results": {"notes": ["The plasma frequency is 6.06 eV in the ab plane and 4.47 along c, with a root mean square of 5.58. On their own k-mesh, these sums have 0.17 states per eV and atom at the Fermi level.", "The resistivity times λ is 14.2 × 10⁻¹⁶ Ω m² in the ab plane and 26.3 along c, with a harmonic mean of 16.8."]}, "run_times": {"this_property": ["r²SCAN single point with band energies, 3 runs (5 atoms, 800 k-points): from 13 s (bands at 101 k-points) to 22 s (bands at 320 k-points) on 4 vCPUs (AMD EPYC), summing to 50 s.", "BoltzTraP2, band interpolation and Boltzmann transport, 2 runs (5 atoms, 4 bands): 7 s (101 irreducible k-points) and 7 s (306 irreducible k-points) on 4 vCPUs (AMD EPYC).", "Together these used 4.3 vCPU-minutes."]}}